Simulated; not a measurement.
{"formula": "Mg2Mo3O8", "space_group": "P6_3mc", "property": "point defect", "of": {"defect": "interstitial Mo"}, "method": {"name": "HSE06 supercell at one k-point, with the atoms held where r²SCAN left them after a search in PBEsol, and corrected for its size", "program": "VASP 6.6.1, with our DFT code for the band gap and the permittivities, and pydefect 0.10.1 for the correction", "known_error": "This sort of defect wasn't checked systematically, but donors' levels deeper than 0.1 eV were 0.3 eV from measured ones on average, and anion vacancies' 0.5 eV."}, "notes": ["Charges from +5 to −2 were calculated, in a supercell of 78 atoms whose images lie 9.9 Å apart. There, at one mean-value k-point, away from Γ, VASP relaxed 21 defect structures with PBEsol, and then, with r²SCAN, the best at each charge that the defect held. A relaxation stops, often at its first step in the second functional, once it is predicted to gain under 4 meV more in the first or 8 meV in the second, and that gain is counted. One that runs out of steps may have up to 50 meV left. The size correction (after Kumagai and Oba) uses a static permittivity of 6.8 to 13.8 by axis.", "Each charge's spin was chosen in PBEsol, at a k-point that splits degenerate levels, so a higher one may be the true one. Only its likeliest places were calculated, so a lower one may have been missed. Only the nearest neighbours are listed, so longer bonds may be left out.", "In such a compound of Mo, HSE06's gap may be too wide as well as too narrow, and the levels' depths err with it.", "The remaining notes are on the crystal's structure and ground state.", "The gap in r²SCAN is typically 20 to 30% too narrow, by our tests."], "caution": "Some of these results are doubtful; see the notes after them.", "structure": {"cell": {"a": 5.754, "c": 9.923}, "sites": [["Mg", "2b", "1/3", "2/3", 0], ["Mg", "2b", "1/3", "2/3", 0.4355], ["Mo", "6c", 0.1455, 0.8545, 0.6968], ["O", "2a", 0, 0, 0.0543], ["O", "2b", "1/3", "2/3", 0.8024], ["O", "6c", 0.1674, 0.8326, 0.3138], ["O", "6c", 0.4875, 0.5125, 0.5806]], "relaxed_in": "r²SCAN", "starting_structure": "a measured one from the Crystallography Open Database"}, "values": {"host_band_gap_eV": 2.98, "stable_charges": null, "transition_levels": [{"charges": "+5/+2", "above_valence_band_eV": null, "below_conduction_band_eV": null}, {"charges": "+2/+1", "above_valence_band_eV": 1.19, "below_conduction_band_eV": 1.79}, {"charges": "+1/-1", "above_valence_band_eV": null, "below_conduction_band_eV": null}]}, "ground_state": {"method": "r²SCAN", "program": "our DFT code", "energy_above_hull_meV_per_atom": 0, "magnetic_order": "none"}, "notes_on_the_results": {"notes": ["VASP then ran HSE06 on seven of the defect's structures and on the perfect cell, with the atoms held. Those are the states that were stable in r²SCAN or might become so, and the hybrid hasn't tested any other charge. The valence-band top is the perfect cell's highest level, moved by r²SCAN's step from its k-point to the true top, and the gap of 3.0 eV is HSE06's by our DFT code.", "The study in r²SCAN has these doubts. At a charge of +5, but for the move of the valence-band top to HSE06's, holes are bound hardly more deeply than in the perfect crystal, if at all, and may lie on the host. So that charge isn't counted. At a charge of +4, but for the move of the valence-band top to HSE06's, holes are bound hardly more deeply than in the perfect crystal, if at all, and may lie on the host. So that charge isn't counted. Whether a charge more positive than +2 is stable isn't known, since that turns on an energy that this method can't give. Whether a charge more negative than 0 is stable isn't known, since that turns on an energy that this method can't give. The hybrid ran only on its structures, so a level beside a charge of +5 and +4 isn't settled here either.", "As the Fermi level rises through the gap, the defect's charge seems to go from +5 to +2, then +1, then −1. (+5/+2) isn't settled, and came out 0.20 eV above the valence-band top and 2.78 eV below the conduction-band bottom. It takes more than one electron at once, but there the charge +4 lies 0.01 eV higher and +3 lies 0.10 eV higher, so near that a negative U isn't shown. (+2/+1) lies 1.19 eV above the valence-band top and 1.79 eV below the conduction-band bottom. (+1/−1) isn't settled: at a charge of 0, a further electron may well be held like the one before it, but this method can't show by how much. Whatever that state's energy, the charges +1 and −1 cross 2.71 eV above the valence-band top and 0.27 eV below the conduction-band bottom, so the donor level is at least that deep. The charge of −1 may not be stable at all, since the state at a charge of 0 may lie lower.", "Counting from the valence-band top, the study from r²SCAN's energies, in the same gap, has (+5/+4) at 0.22 eV; (+4/+2) at 0.30 eV; (+2/+1) at 1.28 eV; (+1/−1) unsettled at 2.70 eV. Not all of that study's levels are settled.", "At a charge of +5, with one unpaired electron and 75% of the atoms' spin on one Mo, it has 6 O at 1.92 to 2.22 Å. At a charge of +2, it has 6 O at 1.99 to 2.22 Å, and one Mg atom has moved 1.5 Å away from it. At a charge of +1, with one unpaired electron and 57% of the atoms' spin on one Mo, it has 6 O at 2.00 to 2.22 Å, and one Mg atom has moved 1.6 Å away from it. At a charge of −1, with one unpaired electron and 42% of the atoms' spin on one Mo, it has 6 O at 2.08 to 2.23 Å and 1 Mg at 2.43 Å.", "At a charge of +4, HSE06 leaves a force of 0.7 eV/Å, net of any in the perfect cell, on an atom of a localised state that misses being stable by 0.01 eV, so that state might gain up to some tenths of an eV by relaxing.", "Where Mo has a partly filled d or f shell, its levels are less sure, since its structures and spins are r²SCAN's, and a hybrid too can misplace such a shell. That near the valence-band top, and at so high a charge, (+5/+2) may not lie in the gap at all, given the error of the correction for the cell's size. At a charge of +5 the correction for the cell's size is 4.5 eV. It takes the charge as a point, and hasn't been tested here at so high a charge, so what rests on that state is less sure than usual.", "These further numbers aren't settled. By HSE06's own states, at +5, +4, +3, +2, +1, 0 and −1, (+1/0) lies 0.17 eV inside the conduction band."]}, "run_times": {"this_property": ["Our DFT code, r²SCAN single point (26 atoms, 48 k-points): 14 s on 4 vCPUs (Intel Xeon).", "Our DFT code, HSE06 single point with band energies (26 atoms, 48 k-points, bands at 1 k-point): 59 s on 16 vCPUs (AMD EPYC).", "Our DFT code, r²SCAN single point with band energies (26 atoms, 75 k-points, bands at 4 k-points): 21 s on 4 vCPUs (Intel Xeon).", "Our DFT code, r²SCAN DFPT Γ-point phonons, permittivity and Born charges with their ground state (26 atoms, 75 k-points, further k-points of its own for the field's response): 3.0 min on 16 vCPUs (Intel Xeon).", "pydefect, finite-size charge corrections, 32 runs: 2 to 4 s each on 4 vCPUs, summing to 84 s.", "Its runs, timed or not, include those on the perfect crystal, and the semilocal search for the defect's structures."]}}